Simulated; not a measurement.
{"formula": "MgCrF6", "space_group": "R-3", "property": "Raman spectrum", "method": {"name": "harmonic modes at Γ, from force constants by displacements in r²SCAN+U", "program": "The DFT code, with our own scripts for the modes and their symmetries", "known_error": "In our tests on 11 magnets with a gap, ten of them with a U, half of 62 measured Raman lines were met within 1.2%, and nine in ten within 3.8%."}, "notes": ["Only a few kinds of bond are examined in naming a mode's motion, so it may also stretch others.", "Scattering by magnons is left out.", "The remaining notes are on the crystal's structure and ground state.", "In our tests on five chlorides and bromides, the gap in r²SCAN with a U was up to 1.5 eV too narrow. We have tested no fluoride, whose gap may be several eV too narrow.", "r²SCAN+U can choose the wrong magnetic order, or give one to a crystal that really has none."], "structure": {"cell": {"a": 5.019, "c": 13.201}, "sites": [["Mg", "3a", 0, 0, 0], ["Cr", "3b", 0, 0, 0.5], ["F", "18f", 0.0164, 0.3967, 0.2468]], "relaxed_in": "r²SCAN+U (U = 1 eV on Cr)", "starting_structure": "a measured one from the Crystallography Open Database"}, "values": {"lines_allowed_by_symmetry": 6, "strongest_line_cm-1": null, "strongest_line_percent_of_area": null, "strongest_line_efficiency_1e-9_per_cm_per_sr": null, "total_efficiency_1e-9_per_cm_per_sr": null, "lines": [{"frequency_cm-1": 119, "symmetry": "Eg", "kinetic_energy_and_motion": "F 100%"}, {"frequency_cm-1": 185, "symmetry": "Ag", "kinetic_energy_and_motion": "F 100%"}, {"frequency_cm-1": 307, "symmetry": "Ag", "kinetic_energy_and_motion": "F 100%"}, {"frequency_cm-1": 318, "symmetry": "Eg", "kinetic_energy_and_motion": "F 100%"}, {"frequency_cm-1": 423, "symmetry": "Eg", "kinetic_energy_and_motion": "F 100%; stretches Cr–F"}, {"frequency_cm-1": 654, "symmetry": "Ag", "kinetic_energy_and_motion": "F 100%; stretches Cr–F"}], "optical_modes_by_where_symmetry_allows_them": {"Raman": "3Ag + 3Eg", "infrared": "4Au + 4Eu"}}, "ground_state": {"method": "r²SCAN+U", "program": "dft", "energy_above_hull_meV_per_atom": 0, "magnetic_order": "ferromagnetic"}, "notes_on_the_results": {"notes": ["The lines' areas aren't calculated. The DFT code gives a magnet's only in a GGA, and in PBEsol without a U this one has no gap, or almost none.", "A separate calculation of its harmonic spectrum, by frozen waves, found no imaginary mode at its own wavevectors."]}, "run_times": {"this_property": ["r²SCAN+U finite-difference Γ-point phonons with their ground state (8 atoms, 6×6×6 k-mesh, spin-polarised): 63 s on 16 vCPUs (AMD EPYC).", "PBEsol single point (8 atoms, 98 k-points, spin-polarised): 6 s on 4 vCPUs (AMD EPYC).", "Together these used 17 vCPU-minutes."]}}